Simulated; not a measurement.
{"formula": "Hf3IrC", "space_group": "Cmcm", "property": "orbital make-up of the electronic states", "method": {"name": "r²SCAN, with Löwdin's projections of the states", "program": "our DFT code", "known_error": "In our tests on 61 crystals, our DFT code and VASP agreed within 0.05 eV on a centre and 1 point on a share nine times in ten, but another choice of orbitals often changes a share by 10 to 60% of itself, and typically moves a centre by 0.1 eV, or by 0.3 for an early metal's d and 0.7 for a metal's p."}, "notes": ["Our DFT code projects the states on free atoms' orbitals, made orthogonal by Löwdin's method, and our own script averages over energy, so counts and shares are approximate.", "A shell's centre is the mean energy of the middle 80% of its filled states, over all its element's atoms, and its marks are the means around their 10% and 90% points. Its count includes its share of the bonds, so a formally empty shell has one too.", "Energies are from the Fermi level, and states are counted down to −12 eV, or −17 for Hf 5d and C 2p. A shell may have gaps between its marks, so its centre is a mean and needn't be a level. Weight in a distant band can pull a mark far out, and the centre too.", "Densities of states are of both spins, and are converged to about 5%, except beside narrow peaks and in dips. Those at the Fermi level are averaged over about 0.1 eV, so beside a steep edge they take in its tail.", "The rest of the states lies in shells that aren't named, such as most elements' outer s, or in no orbital, as between the atoms. Most metals' empty p shells aren't projected on, so their neighbours' counts and shares take in part of that weight.", "These states are calculated without spin–orbit coupling, which would split Hf 5d and Ir 5d."], "structure": {"cell": {"a": 3.282, "b": 11.584, "c": 8.823}, "sites": [["Hf", "4c", 0, 0.0579, 0.25], ["Hf", "8f", 0, 0.3698, 0.0591], ["Ir", "4c", 0, 0.7447, 0.25], ["C", "4a", 0, 0, 0]], "relaxed_in": "r²SCAN", "starting_structure": "a calculated one from the Open Quantum Materials Database"}, "values": {"filled_shells": {"Hf 5d": {"electrons_per_atom": 2.9, "centre_eV": -2.54, "lower_mark_eV": -6.2, "upper_mark_eV": -0.3}, "Ir 5d": {"electrons_per_atom": 7.9, "centre_eV": -3.17, "lower_mark_eV": -4.3, "upper_mark_eV": -1.8}, "C 2p": {"electrons_per_atom": 3.4, "centre_eV": -3.18, "lower_mark_eV": -5.2, "upper_mark_eV": -1.5}}, "states_at_the_fermi_level_per_eV_per_atom": 0.75, "mean_states_per_eV_per_atom_in_ranges_from_the_fermi_level": {"−1.5 to 0 eV": 0.64, "−0.3 to 0 eV": 0.82, "0 to 0.3 eV": 0.52, "0 to 1.5 eV": 0.47}, "shares_at_the_fermi_level_percent": {"Hf 5d": 71, "Ir 5d": 12, "C 2p": 3, "the rest": 14}, "states_at_the_fermi_level_per_eV_per_atom_of_its_element": {"Hf 5d": 0.89, "Ir 5d": 0.43, "C 2p": 0.13}}, "ground_state": {"method": "r²SCAN", "program": "our DFT code", "energy_above_hull_meV_per_atom": 37, "magnetic_order": "none"}, "notes_on_the_results": {"notes": ["Within 1.5 eV of the Fermi level the density of states, per eV and atom and averaged over about 0.1 eV, is highest (0.85) at −0.10 eV. It stays above half of that from −0.88 to +0.28 eV. Within 1.5 eV of the Fermi level it is lowest (0.36) at +0.60 eV."]}, "run_times": {"this_property": ["Our DFT code, r²SCAN single point with density of states (10 atoms, 484 k-points, 3,528-point k-mesh for the density of states): 59 s on 16 vCPUs (AMD EPYC)."]}}